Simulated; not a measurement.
{"formula": "MgScInBr6", "space_group": "P312", "property": "band gap", "method": {"name": "HSE06, without phonons or spin–orbit coupling, but for the values that name the coupling", "program": "dft", "known_error": "In our tests on 31 oxides and halides of Zn, Cd, Ga, In, Ge, Sn or Sb, HSE06's gap was nearly always narrower than the measured one, by 0.55 eV on average."}, "values": {"band_gap_eV": 3.03, "gap_type": "indirect", "valence_top_at": "A", "conduction_bottom_at": "L", "least_direct_gap_eV": 3.12, "least_direct_gap_at": "A", "band_gap_with_spin_orbit_eV": 3.02}, "structure": {"cell": {"a": 6.882, "c": 6.968}, "sites": [["Mg", "1a", 0, 0, 0], ["Sc", "1c", "1/3", "2/3", 0], ["In", "1f", "2/3", "1/3", 0.5], ["Br", "6l", 0.04, 0.335, 0.2206]], "relaxed_in": "r²SCAN+rVV10", "starting_structure": "a calculated one from the Alexandria database"}, "ground_state": {"method": "r²SCAN+rVV10", "program": "dft", "energy_above_hull_meV_per_atom": 32, "band_gap_eV": 2.24, "magnetic_order": "none"}, "notes_on_the_results": {"notes": ["The gap with spin–orbit coupling is HSE06's, less the 0.01 eV that the coupling takes from the gap in r²SCAN on this structure."]}, "run_times": {"this_property": ["HSE06 single point with band energies (9 atoms, 4×4×4 k-mesh, bands at 1 k-point): 29 s on 16 vCPUs (Intel Xeon).", "r²SCAN single point, 2 runs (9 atoms): 10 s (4×4×4 k-mesh) and 21 s (150 k-points) on 4 vCPUs (Intel Xeon).", "r²SCAN single point with band energies, 2 runs (9 atoms, 4×4×4 k-mesh): 12 s (bands at 9 k-points) and 24 s (bands at 35 k-points) on 4 vCPUs (Intel Xeon).", "r²SCAN+SOC single point with band energies (9 atoms, 4×4×4 k-mesh, with a search for the band edges over many further k-points): 15 s on 16 vCPUs (AMD EPYC).", "Together these used 16 vCPU-minutes.", "Of these, the runs added for a study of the band edges with spin–orbit coupling (methods run: r²SCAN, r²SCAN+SOC) used 8.5 vCPU-minutes.", "A calculation may also rest on runs that weren't added for it."]}}